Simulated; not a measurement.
{"formula": "AgCuCdSiSe4", "space_group": "I-4", "property": "point defect", "of": {"defect": "Cu vacancy"}, "method": {"name": "r²SCAN supercell at one k-point, searched from several starting structures in PBEsol, corrected for its size, and set against HSE06's band edges", "program": "VASP 6.6.1, with our DFT code for the band edges and the permittivity, and pydefect 0.10.1 for the correction"}, "notes": ["Charges from +1 to −1 were calculated, in a supercell of 48 atoms whose images lie 10.8 Å apart. There, at one mean-value k-point, away from Γ, VASP relaxed six defect structures with PBEsol, and then, with r²SCAN, the best at each charge that the defect held. A relaxation stops, often at its first step in the second functional, once it is predicted to gain under 4 meV more in the first or 8 meV in the second, and that gain is counted. One that runs out of steps may have up to 50 meV left. The size correction (after Kumagai and Oba) uses a static permittivity of 10.1 to 11.6 by axis.", "The remaining notes are on the crystal's structure and ground state.", "r²SCAN puts Cu's and Ag's filled d levels too high, so such a compound's gap is typically 0.6 to 1.1 eV too narrow, and can close."], "structure": {"cell": {"a": 5.832, "c": 11.269}, "sites": [["Ag", "2a", 0, 0, 0], ["Cu", "2b", 0, 0, 0.5], ["Cd", "2c", 0, 0.5, 0.25], ["Si", "2d", 0, 0.5, 0.75], ["Se", "8g", 0.2054, 0.2622, 0.6265]], "relaxed_in": "r²SCAN", "starting_structure": "a calculated one from the Open Quantum Materials Database"}, "values": {"host_band_gap_eV": 1.37, "stable_charges": [0, -1], "transition_levels": [{"charges": "0/-1", "above_valence_band_eV": 0.07, "below_conduction_band_eV": 1.3, "kind": "shallow acceptor"}], "formation_energy_with_fermi_level_at_valence_band_top_eV": {"0": 0.8, "-1": 0.87}, "formation_energy_with_fermi_level_in_mid_gap_eV": 0.19, "growth_for_these_energies": {"favours_the_defect": "most", "chemical_potentials_from_elements_at_0_K_eV": {"Cu": -0.07}, "in_equilibrium_with": ["the phases into which the crystal would decompose, in its place", "elemental Ag", "solid Ag₈SiSe₆ from Alexandria", "solid Cu₃SiSe₄ from OQMD", "solid SiSe₂ (structure by analogy)"]}}, "ground_state": {"method": "r²SCAN", "program": "our DFT code", "energy_above_hull_meV_per_atom": 12, "magnetic_order": "none"}, "notes_on_the_results": {"notes": ["Aligned by the mean electrostatic potential, HSE06's valence-band top lies 0.55 eV below r²SCAN's, and its conduction-band bottom 0.17 eV above r²SCAN's, whose gap is 0.66 eV with the supercell's settings. Unless it is said below, a deep level stays put while those edges move, so its depth changes by that edge's shift.", "The level (0/−1) is shallow: no deeper state of its hole was found by a search that began in PBEsol, and a hydrogen-like model with a calculated band mass of 0.66 free-electron masses binds it by roughly 0.073 eV.", "At a charge of −1, its 4 nearest Se (at first 2.41 Å away) move about 0.1 Å inwards.", "These energies put the crystal 12 meV per atom above its competing phases of other formulas, which is within the functional's error, so it is taken as level with them, which narrows the chemical potentials' range or fixes them.", "With the Fermi level less than 0.50 eV below the conduction-band bottom its energy is below zero, so it would form until it had pushed the Fermi level back."], "on_the_method": {"known_error": "This sort of defect wasn't checked systematically, but donors' levels deeper than 0.1 eV were 0.4 eV from measured ones on average, and anion vacancies' 0.6 eV; formation energies were 0.5 eV off for Schottky and Frenkel pairs, nearly all in halides, and a like calculation of neutral oxygen vacancies was 0.8 eV off."}}, "run_times": {"this_property": ["Our DFT code, r²SCAN single point (8 atoms, 4×4×4 k-mesh): 8 s on 4 vCPUs (AMD EPYC).", "Our DFT code, HSE06 single point with band energies (8 atoms, 75 k-points, bands at 1 k-point): 58 s on 16 vCPUs (AMD EPYC).", "Our DFT code, r²SCAN single point with band energies (8 atoms, 5×5×5 k-mesh, bands at 4 k-points): 15 s on 4 vCPUs (AMD EPYC).", "Our DFT code, r²SCAN DFPT Γ-point phonons, permittivity and Born charges with their ground state (8 atoms, 200 k-points, further k-points of its own for the field's response): 75 s on 16 vCPUs (AMD EPYC).", "pydefect, finite-size charge corrections, 5 runs: 3 s each on 4 vCPUs (AMD EPYC), summing to 15 s.", "Its runs, timed or not, include those on the perfect crystal, and any on an element, but not those behind its hull of competing phases."]}}